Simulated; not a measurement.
{"formula": "Y2MnGa6", "space_group": "Fm-3m", "property": "optical response and colour of a metal", "method": {"name": "r²SCAN", "program": "dft", "known_error": "In our tests on 21 metals, its reflectance near 633 nm missed the measured one by 4 percentage points in the median, but by 19 to 28 in copper, TiN and AuAl₂, and in an earlier test by 38 in VN."}, "notes": ["The spectrum is that of independent particles, without local fields or spin–orbit coupling. The free electrons' damping isn't calculated, but taken as 0.1 eV. The transitions between bands are smeared by 0.1 eV, and their lifetimes, which would smooth peaks and dips, are left out.", "A reflectance is a flat surface's at normal incidence, and the colour is that of its mirror reflection in daylight. They and ε are means over polarisations. The film is free-standing and has that mean ε, and the sunlight is AM1.5G. The sphere is far smaller than the wavelength, and a value for a range is a mean over photon energy. The dip is the lowest clear local minimum from 390 to 750 nm, and its place is only rough.", "These are the figures of the magnetic order that is given, and can change much with that order. The plasma energy and colour can be far off if the moments are false.", "The lowest plasmon is taken as the first energy at which ε₁ rises through zero with an ε₂ under 2, or under 5 if that zero is sharp. The strongest peak of energy loss can lie far higher. Over 8 eV ε₁ often grazes zero, so the plasmon can be many eV wide, and another zero could have counted. Its energy hasn't been tested against measurement.", "The remaining notes are on the crystal's structure and ground state.", "r²SCAN can give a metal moments that are too large, or that the real one lacks, and can choose the wrong order."], "values": {"unscreened_plasma_energy_of_free_electrons_eV": 4.42, "lowest_plasmon_eV": 14.38, "interband_onset_eV": null, "reflectance_percent": {"450 nm": 53, "550 nm": 52, "633 nm": 56, "650 nm": 55}, "permittivity_at_633_nm": {"ε1": 4.8, "ε2": 27}, "dip_in_reflectance": {"wavelength_nm": 530, "reflectance_percent": 52}, "interband_ε2": {"0.5 eV": 33, "0.75 eV": 33, "1 eV": 27, "1.25 eV": 24, "1.5 eV": 24, "2 eV": 26, "3 eV": 21, "5 eV": 9.9}, "colour_CIELAB": {"L*": 79, "a*": 2, "b*": 0, "C*": 2}, "sunlight_absorbed_by_an_opaque_piece_percent": 43, "daylight_through_a_10_nm_film_percent": 19, "absorption_of_a_small_sphere_in_water_um2_per_um3": {"400 to 700 nm": 11, "700 to 1350 nm": 5.1}, "mean_interband_ε2_from_800_to_2500_nm": 28}, "structure": {"cell": {"a": 8.722}, "sites": [["Y", "8c", 0.25, 0.25, 0.25], ["Mn", "4a", 0, 0, 0], ["Ga", "24e", 0.2834, 0, 0]], "relaxed_in": "r²SCAN", "starting_structure": "a calculated one from the Alexandria database"}, "ground_state": {"method": "r²SCAN", "program": "dft", "energy_above_hull_meV_per_atom": 0, "magnetic_order": "ferromagnetic"}, "notes_on_the_results": {"notes": ["The mean ε₁ first rises through zero at 1.08 eV, but with an ε₂ of 27 that is too damped to count as a plasmon. The lowest zero that is sharp, or has little loss, is the plasmon at 14.38 eV.", "The mean ε₂ of the transitions between bands is already over 1 at 0.3 eV, the lowest energy that is looked at, so no onset is given. A clear window, in which it stays under 1 just above the plasmon, is looked for only where the plasmon lies under 5 eV.", "The absorption of a small sphere of it in water has no strong, clear peak between 0.5 and 5 eV, but rises to 54 μm² per μm³ by 5 eV. The sphere's plasmon needs ε₁ near −3.5 and a small ε₂."]}, "run_times": {"this_property": ["r²SCAN single point with independent-particle optics (9 atoms, 8×8×8 k-mesh, 64 empty bands, k·p interpolation between the k-points, spin-polarised): 18 min on 4 vCPUs (AMD EPYC)."]}}